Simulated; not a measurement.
{"series": "Grain boundaries in Ir (fcc): the misorientation of the (113) twin, on other planes through [1-10]", "what_changes": "the plane's inclination to (113)", "about": "These values are gathered from the members' own records, and the series may have further members that aren't given here. A pair of members is compared in the methods that have both. The methods disagree on it if two put it in opposite orders, each by more than any stated margin, and it's otherwise too close to tell if one is within that margin. Signs are counted likewise. A percentage is null where the mean size is within the margin. Agreement between methods doesn't show that they're right.", "quantities": [{"quantity": "the boundary's energy, in J/m²", "methods_and_checks": ["DFT at 0 K in the DFT code, on the lowest form that a search with potentials found, but for any that was set aside. r²SCAN relaxed it, and PBEsol and RPBE are single points, scaled to their own bulk volumes. The parted faces keep the boundary's repeat, with no larger reconstruction, and may keep part of the boundary. This sort missed its lab check, of clean boundaries in metals. The median of three of our higher-energy boundaries stood for a polycrystal. The energies were measured hot, and ours are at 0 K. Works of separation are unchecked."], "members": [{"member": "0.0°, Σ11 (113)[1-10] symmetric tilt boundary", "r²SCAN": 0.604, "PBEsol": 0.658, "RPBE": 0.558}, {"member": "43.3°, Σ11 (995)/(-3 -3 13)[1-10] asymmetric tilt boundary", "r²SCAN": 1.356, "PBEsol": 1.459, "RPBE": 1.236}, {"member": "54.7°, Σ11 (441)/(-2-25)[1-10] asymmetric tilt boundary", "r²SCAN": 1.451, "PBEsol": 1.563, "RPBE": 1.322}, {"member": "70.5°, Σ11 (77-1)/(-5-57)[1-10] asymmetric tilt boundary", "r²SCAN": 1.55, "PBEsol": 1.646, "RPBE": 1.401}, {"member": "90.0°, Σ11 (332)[1-10] symmetric tilt boundary", "r²SCAN": 1.451, "PBEsol": 1.554, "RPBE": 1.314}], "agreement": {"margin": 0.02, "all methods": {"on_each_member's_sign": {"agree": 5, "disagree": 0}, "on_each_pair's_order": {"agree": 9, "disagree": 0, "too_close_to_tell": 1}}, "PBEsol against r²SCAN": {"on_each_member's_sign": {"agree": 5, "disagree": 0}, "on_each_pair's_order": {"agree": 9, "disagree": 0, "too_close_to_tell": 1}, "mean_difference": 0.0936, "mean_absolute_difference_as_percent_of_the_mean_size": 7.3, "mean_absolute_difference_in_changes_between_members_as_percent_of_their_mean_size": 6.2}, "RPBE against r²SCAN": {"on_each_member's_sign": {"agree": 5, "disagree": 0}, "on_each_pair's_order": {"agree": 9, "disagree": 0, "too_close_to_tell": 1}, "mean_difference": -0.116, "mean_absolute_difference_as_percent_of_the_mean_size": 9.1, "mean_absolute_difference_in_changes_between_members_as_percent_of_their_mean_size": 11.2}}}, {"quantity": "the work of separation, in J/m²", "methods_and_checks": ["DFT at 0 K in the DFT code, on the lowest form that a search with potentials found, but for any that was set aside. r²SCAN relaxed it, and PBEsol and RPBE are single points, scaled to their own bulk volumes. The parted faces keep the boundary's repeat, with no larger reconstruction, and may keep part of the boundary. This sort missed its lab check, of clean boundaries in metals. The median of three of our higher-energy boundaries stood for a polycrystal. The energies were measured hot, and ours are at 0 K. Works of separation are unchecked."], "members": [{"member": "0.0°, Σ11 (113)[1-10] symmetric tilt boundary", "r²SCAN": 5.66, "PBEsol": 6.02, "RPBE": 4.7}, {"member": "43.3°, Σ11 (995)/(-3 -3 13)[1-10] asymmetric tilt boundary", "r²SCAN": 4.74, "PBEsol": 5.04, "RPBE": 3.86}, {"member": "54.7°, Σ11 (441)/(-2-25)[1-10] asymmetric tilt boundary", "r²SCAN": 4.66, "PBEsol": 4.95, "RPBE": 3.77}, {"member": "70.5°, Σ11 (77-1)/(-5-57)[1-10] asymmetric tilt boundary", "r²SCAN": 4.29, "PBEsol": 4.58, "RPBE": 3.45}, {"member": "90.0°, Σ11 (332)[1-10] symmetric tilt boundary", "r²SCAN": 4.09, "PBEsol": 4.35, "RPBE": 3.28}], "agreement": {"margin": 0.04, "all methods": {"on_each_member's_sign": {"agree": 5, "disagree": 0}, "on_each_pair's_order": {"agree": 10, "disagree": 0}}, "PBEsol against r²SCAN": {"on_each_member's_sign": {"agree": 5, "disagree": 0}, "on_each_pair's_order": {"agree": 10, "disagree": 0}, "mean_difference": 0.3, "mean_absolute_difference_as_percent_of_the_mean_size": 6.4, "mean_absolute_difference_in_changes_between_members_as_percent_of_their_mean_size": 5.8}, "RPBE against r²SCAN": {"on_each_member's_sign": {"agree": 5, "disagree": 0}, "on_each_pair's_order": {"agree": 10, "disagree": 0}, "mean_difference": -0.876, "mean_absolute_difference_as_percent_of_the_mean_size": 18.7, "mean_absolute_difference_in_changes_between_members_as_percent_of_their_mean_size": 9.7}}}, {"quantity": "the excess volume, in Å³/Å²", "methods_and_checks": ["DFT at 0 K in the DFT code, on the lowest form that a search with potentials found, but for any that was set aside. r²SCAN relaxed it, and PBEsol and RPBE are single points, scaled to their own bulk volumes. The parted faces keep the boundary's repeat, with no larger reconstruction, and may keep part of the boundary. This sort missed its lab check, of clean boundaries in metals. The median of three of our higher-energy boundaries stood for a polycrystal. The energies were measured hot, and ours are at 0 K. Works of separation are unchecked."], "members": [{"member": "0.0°, Σ11 (113)[1-10] symmetric tilt boundary", "r²SCAN": 0.13}, {"member": "43.3°, Σ11 (995)/(-3 -3 13)[1-10] asymmetric tilt boundary", "r²SCAN": 0.24}, {"member": "54.7°, Σ11 (441)/(-2-25)[1-10] asymmetric tilt boundary", "r²SCAN": 0.26}, {"member": "70.5°, Σ11 (77-1)/(-5-57)[1-10] asymmetric tilt boundary", "r²SCAN": 0.28}, {"member": "90.0°, Σ11 (332)[1-10] symmetric tilt boundary", "r²SCAN": 0.28}]}]}